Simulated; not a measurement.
{"material": "amorphous Ti₀.₈In₀.₂O₁.₃₈N₀.₃₅ on Si", "family": "amorphous insulators on silicon, germanium and other cubic channels", "design": {"channel": "Si", "host": "Ti", "guest": "In", "share": 0.2, "nitrogen": 0.2}, "what": "one periodic stack of amorphous Ti₀.₈In₀.₂O₁.₃₈N₀.₃₅ and Si(001), with two interfaces", "formula": "In9Ti36N19O73Si88", "method": "A stack is periodic, with two abrupt interfaces on Si(001), and has no native oxide, interlayer, hydrogen or fixed charge. The insulator has just enough extra anions to take the electrons of the faces' cut bonds. The insulator was melted and quenched between the faces by the learned potential PET-MAD, with every mass set to 25 u, under restraints that keep the channel whole, its back bonds free of anions, the anions apart and the film unpolarised. Then r²SCAN relaxed it for up to about eight steps at one k-point, with the channel's inner planes held, and lined up the two sides by the potentials at their atoms. The insulator's edges are medians over 6 cells of the glass alone, which PET-MAD quenched and r²SCAN relaxed. They are from PBE0 with 1/ε∞ of exact exchange, in one snapshot of PET-MAD's zero-point and 300 K vibrations. The channel's edges are HSE06's at r²SCAN's lattice, with the valence edge raised as spin–orbit coupling raises r²SCAN's. The code is our DFT code, but for the channel's lattice and spin–orbit shift and the glass's ε∞, which are VASP's.", "check_against_measurements": {"summary": "This method failed its check, against internal photoemission from one group on 12 channels and photoemission from seven groups on silicon. Between channels, a change in the insulator's conduction edge over the channel's valence edge was 0.68 eV off (root mean square), where 0.5 was allowed and predicting no change gives 0.70. A change of insulator was 0.69 eV off for electrons, against 0.64, and 0.87 for holes, against 0.92. Without silica, both were about twice as far off as predicting no change. Against internal photoemission, the conduction edges of insulators other than silica lay 0.5 eV too low on silicon, on average, and 0.5 eV too high on germanium. Barriers for holes were 0.7 eV too high on average, and Al₂O₃'s and HfO₂'s on silicon 0.9 to 2.3 eV too high. Nine of the alloy channels weren't compared, SiGe among them. The channel's gap, which the barrier for electrons subtracts, is unchecked, as are the density, the permittivity and the bonds.", "properties": {}}, "caveats": ["The potential feels no long-range field, and it sets where the ions near the interface end up, and so the interface's dipole. Melting eight pairs again in r²SCAN moved their mean barriers by up to 0.7 eV, and the standard errors leave that out.", "A stack has a gap if r²SCAN gives it over 0.3 eV at its one k-point. The others are averaged in, and the mean is unsound if they are the majority.", "By our own rule, a cell is partly crystallised if its cations' strongest Bragg peak is over half a perfect crystal's. Glassy ones have 0.15 to 0.4 of it, and some lie between.", "The hybrid's gaps of these glasses can miss those of real films by about 2 eV either way. Silica's is 9.9 eV against a measured 8.9 (Afanas'ev and Stesmans, 2000)."], "against_photoemission": "This very pair wasn't compared. In the check's TiO₂ on Si, the barrier for holes is 1.13 eV above one group's measured value. Nitrogen moves the valence edge, and this design may miss by another amount.", "this_stack": {"electron_barrier_ev": null, "hole_barrier_ev": null, "r2scan_gap_at_one_k_point_ev": 0.199}, "mean_of_all_stacks": {"electron_barrier_ev": null, "hole_barrier_ev": null, "percent_with_a_gap": 40.0}, "partly_crystallised": false, "strongest_bragg_peak_of_the_cations": 0.248, "mean_atom_of_the_channel_faces": {"bonds_to_insulator_anions": 2.062, "bonds_to_insulator_cations": 0.062, "bonds_along_the_face": 0.0, "share_with_under_four_bonds": 0.0}, "largest_force_left_ev_angstrom": 0.142, "quench_ps": 14.1, "structure_from_learned_potential": {"lattice_angstrom": [[10.88, 0.0, 0.0], [0.0, 10.88, 0.0], [0.0, 0.0, 30.899]], "sites_fractional": [["Si", 0.986, 0.9787, 0.4427], ["Si", 0.2646, 0.2724, 0.4527], ["Si", 0.9694, 0.4593, 0.4441], ["Si", 0.2661, 0.7671, 0.4308], ["Si", 0.4707, 0.9682, 0.4488], ["Si", 0.7582, 0.2529, 0.4472], ["Si", 0.4737, 0.4796, 0.445], ["Si", 0.7704, 0.7813, 0.4387], ["Si", 0.1249, 0.3667, 0.4003], ["Si", 0.3708, 0.126, 0.4049], ["Si", 0.1212, 0.8804, 0.3929], ["Si", 0.3796, 0.6183, 0.3942], ["Si", 0.6212, 0.3697, 0.4011], ["Si", 0.8744, 0.1237, 0.3991], ["Si", 0.6201, 0.8824, 0.3978], ["Si", 0.8726, 0.6192, 0.4007], ["Si", 0.9996, 0.2471, 0.3538], ["Si", 0.2525, 0.0075, 0.3535], ["Si", 0.9972, 0.7445, 0.3531], ["Si", 0.2448, 0.4963, 0.3533], ["Si", 0.4973, 0.2455, 0.3559], ["Si", 0.7486, 0.0035, 0.3532], ["Si", 0.5032, 0.7499, 0.3524], ["Si", 0.7452, 0.4971, 0.3549], ["Si", 0.125, 0.125, 0.3081], ["Si", 0.375, 0.375, 0.3081], ["Si", 0.125, 0.625, 0.3081], ["Si", 0.375, 0.875, 0.3081], ["Si", 0.625, 0.125, 0.3081], ["Si", 0.875, 0.375, 0.3081], ["Si", 0.625, 0.625, 0.3081], ["Si", 0.875, 0.875, 0.3081], ["Si", 0.0, 0.0, 0.2641], ["Si", 0.25, 0.25, 0.2641], ["Si", 0.0, 0.5, 0.2641], ["Si", 0.25, 0.75, 0.2641], ["Si", 0.5, 0.0, 0.2641], ["Si", 0.75, 0.25, 0.2641], ["Si", 0.5, 0.5, 0.2641], ["Si", 0.75, 0.75, 0.2641], ["Si", 0.125, 0.375, 0.2201], ["Si", 0.375, 0.125, 0.2201], ["Si", 0.125, 0.875, 0.2201], ["Si", 0.375, 0.625, 0.2201], ["Si", 0.625, 0.375, 0.2201], ["Si", 0.875, 0.125, 0.2201], ["Si", 0.625, 0.875, 0.2201], ["Si", 0.875, 0.625, 0.2201], ["Si", 0.0, 0.25, 0.176], ["Si", 0.25, 0.0, 0.176], ["Si", 0.0, 0.75, 0.176], ["Si", 0.25, 0.5, 0.176], ["Si", 0.5, 0.25, 0.176], ["Si", 0.75, 0.0, 0.176], ["Si", 0.5, 0.75, 0.176], ["Si", 0.75, 0.5, 0.176], ["Si", 0.125, 0.125, 0.132], ["Si", 0.375, 0.375, 0.132], ["Si", 0.125, 0.625, 0.132], ["Si", 0.375, 0.875, 0.132], ["Si", 0.625, 0.125, 0.132], ["Si", 0.875, 0.375, 0.132], ["Si", 0.625, 0.625, 0.132], ["Si", 0.875, 0.875, 0.132], ["Si", 0.0001, 0.9993, 0.0865], ["Si", 0.2505, 0.2498, 0.087], ["Si", 0.9964, 0.5052, 0.089], ["Si", 0.245, 0.7514, 0.0866], ["Si", 0.4975, 0.0024, 0.0891], ["Si", 0.7442, 0.2553, 0.0881], ["Si", 0.499, 0.4993, 0.0867], ["Si", 0.7551, 0.7438, 0.0877], ["Si", 0.1201, 0.3806, 0.047], ["Si", 0.3796, 0.1283, 0.0427], ["Si", 0.1237, 0.8777, 0.0394], ["Si", 0.3653, 0.6177, 0.0439], ["Si", 0.6203, 0.3757, 0.0405], ["Si", 0.8665, 0.1246, 0.0462], ["Si", 0.6225, 0.8682, 0.0491], ["Si", 0.8831, 0.6282, 0.0403], ["Si", 0.982, 0.2652, 0.0062], ["Si", 0.2812, 0.9777, 0.9981], ["Si", 0.0216, 0.7364, 0.9914], ["Si", 0.2182, 0.5158, 0.9976], ["Si", 0.5294, 0.2203, 0.9898], ["Si", 0.7235, 0.0081, 0.0051], ["Si", 0.4796, 0.7637, 0.0059], ["Si", 0.7757, 0.4825, 0.997], ["Ti", 0.8432, 0.944, 0.9067], ["Ti", 0.7727, 0.1347, 0.5426], ["O", 0.2178, 0.8003, 0.9029], ["O", 0.6323, 0.1018, 0.678], ["O", 0.2899, 0.1714, 0.7815], ["O", 0.2347, 0.0327, 0.9514], ["Ti", 0.9007, 0.2316, 0.7715], ["Ti", 0.2811, 0.1847, 0.6213], ["O", 0.2724, 0.3268, 0.5971], ["In", 0.2209, 0.2559, 0.9398], ["Ti", 0.6117, 0.6259, 0.9183], ["N", 0.308, 0.9745, 0.8538], ["Ti", 0.8718, 0.4182, 0.5413], ["In", 0.2914, 0.3893, 0.5339], ["N", 0.0041, 0.7163, 0.541], ["O", 0.7249, 0.2262, 0.7503], ["N", 0.2407, 0.5716, 0.5541], ["O", 0.8816, 0.873, 0.4532], ["O", 0.7633, 0.4022, 0.5894], ["Ti", 0.2121, 0.2601, 0.8255], ["O", 0.9772, 0.1717, 0.7255], ["O", 0.7842, 0.5765, 0.7341], ["Ti", 0.1824, 0.9669, 0.896], ["Ti", 0.9242, 0.896, 0.6656], ["Ti", 0.8761, 0.4187, 0.6342], ["O", 0.7367, 0.7436, 0.5729], ["O", 0.8639, 0.5487, 0.8414], ["O", 0.6998, 0.7534, 0.4843], ["Ti", 0.1975, 0.5958, 0.9159], ["N", 0.7087, 0.1836, 0.4924], ["Ti", 0.9783, 0.1485, 0.864], ["Ti", 0.3547, 0.7018, 0.7691], ["N", 0.477, 0.8368, 0.8044], ["Ti", 0.1183, 0.6244, 0.5132], ["O", 0.8538, 0.9817, 0.548], ["O", 0.5283, 0.4727, 0.6893], ["O", 0.5009, 0.7787, 0.8893], ["O", 0.0535, 0.2081, 0.9658], ["O", 0.9354, 0.7785, 0.7103], ["Ti", 0.3486, 0.8036, 0.8578], ["O", 0.9409, 0.2704, 0.6436], ["Ti", 0.3869, 0.6203, 0.5883], ["N", 0.7007, 0.7305, 0.7945], ["O", 0.87, 0.0527, 0.6562], ["N", 0.0464, 0.2353, 0.8128], ["N", 0.3693, 0.3847, 0.468], ["Ti", 0.6091, 0.466, 0.6389], ["In", 0.7884, 0.3228, 0.9195], ["O", 0.2994, 0.8967, 0.6574], ["O", 0.7912, 0.9547, 0.9626], ["Ti", 0.0474, 0.1426, 0.6711], ["O", 0.1678, 0.4236, 0.8255], ["In", 0.8923, 0.6258, 0.9052], ["O", 0.4168, 0.2318, 0.9505], ["O", 0.9469, 0.3247, 0.882], ["O", 0.3834, 0.8692, 0.9884], ["Ti", 0.537, 0.0818, 0.6228], ["O", 0.2584, 0.6493, 0.6358], ["O", 0.5628, 0.9172, 0.6075], ["Ti", 0.1654, 0.9212, 0.6171], ["O", 0.4774, 0.7434, 0.7225], ["O", 0.8551, 0.1246, 0.8173], ["O", 0.4829, 0.702, 0.6373], ["O", 0.4916, 0.719, 0.5527], ["O", 0.8629, 0.3611, 0.4616], ["Ti", 0.6206, 0.3752, 0.727], ["O", 0.7094, 0.5991, 0.6437], ["O", 0.3967, 0.5512, 0.7902], ["O", 0.601, 0.0878, 0.9926], ["O", 0.3939, 0.3442, 0.8586], ["Ti", 0.6281, 0.7899, 0.8483], ["O", 0.8747, 0.3626, 0.9867], ["N", 0.2036, 0.202, 0.6828], ["O", 0.5957, 0.593, 0.8526], ["In", 0.0937, 0.8764, 0.7557], ["O", 0.8983, 0.3995, 0.7836], ["Ti", 0.637, 0.6428, 0.5203], ["O", 0.5353, 0.5589, 0.4843], ["O", 0.6316, 0.4472, 0.7808], ["O", 0.5085, 0.9889, 0.4988], ["Ti", 0.3467, 0.7497, 0.6751], ["O", 0.9807, 0.4692, 0.583], ["Ti", 0.7584, 0.1826, 0.6502], ["Ti", 0.8345, 0.6563, 0.688], ["In", 0.0804, 0.632, 0.6054], ["In", 0.4248, 0.9134, 0.5511], ["O", 0.4209, 0.0277, 0.7347], ["Ti", 0.5951, 0.8173, 0.7581], ["Ti", 0.3958, 0.0224, 0.7988], ["O", 0.7122, 0.9405, 0.864], ["O", 0.752, 0.8136, 0.6628], ["Ti", 0.349, 0.1749, 0.7155], ["N", 0.0052, 0.9798, 0.8847], ["O", 0.4232, 0.1735, 0.6593], ["O", 0.8228, 0.1253, 0.9009], ["O", 0.2533, 0.8591, 0.5723], ["N", 0.2038, 0.2417, 0.5024], ["N", 0.7248, 0.3577, 0.6705], ["N", 0.1378, 0.6394, 0.9767], ["Ti", 0.4382, 0.5113, 0.8448], ["O", 0.4932, 0.2635, 0.7333], ["O", 0.5574, 0.6921, 0.9688], ["Ti", 0.8914, 0.8237, 0.5635], ["O", 0.0758, 0.9686, 0.6803], ["O", 0.0617, 0.5539, 0.8873], ["O", 0.7403, 0.7411, 0.8966], ["O", 0.6775, 0.959, 0.7474], ["O", 0.1701, 0.1791, 0.8799], ["O", 0.9103, 0.2426, 0.5443], ["Ti", 0.9991, 0.4199, 0.8338], ["Ti", 0.6388, 0.7683, 0.6213], ["N", 0.0003, 0.8269, 0.6161], ["N", 0.7548, 0.5219, 0.9425], ["Ti", 0.7486, 0.5609, 0.7951], ["O", 0.3639, 0.8609, 0.4541], ["O", 0.6453, 0.2958, 0.8721], ["O", 0.7605, 0.5315, 0.5217], ["O", 0.9514, 0.7738, 0.9462], ["O", 0.0493, 0.0217, 0.4862], ["N", 0.6746, 0.1583, 0.5982], ["O", 0.1893, 0.6989, 0.4684], ["O", 0.3991, 0.0884, 0.5855], ["O", 0.2463, 0.7177, 0.7237], ["O", 0.625, 0.2862, 0.9541], ["O", 0.3308, 0.6069, 0.8742], ["In", 0.0804, 0.1376, 0.5373], ["O", 0.9533, 0.5612, 0.6598], ["Ti", 0.6009, 0.1071, 0.7435], ["N", 0.2481, 0.4492, 0.9478], ["Ti", 0.5059, 0.3248, 0.9056], ["O", 0.4869, 0.4885, 0.5931], ["O", 0.2501, 0.7539, 0.8102], ["N", 0.5372, 0.1013, 0.8047], ["In", 0.683, 0.1239, 0.8452], ["N", 0.1313, 0.0877, 0.6038], ["O", 0.5092, 0.4842, 0.9161], ["O", 0.0184, 0.4916, 0.4937]]}, "structure_after_r2scan": {"lattice_angstrom": [[10.88, 0.0, 0.0], [0.0, 10.88, 0.0], [0.0, 0.0, 30.899]], "sites_fractional": [["Si", 0.9918, 0.9812, 0.4412], ["Si", 0.2682, 0.2778, 0.4517], ["Si", 0.9753, 0.4654, 0.4426], ["Si", 0.2701, 0.7661, 0.4294], ["Si", 0.4729, 0.9689, 0.4463], ["Si", 0.767, 0.2541, 0.4458], ["Si", 0.4812, 0.4842, 0.4439], ["Si", 0.7749, 0.7848, 0.4379], ["Si", 0.1288, 0.3713, 0.3989], ["Si", 0.3722, 0.1276, 0.4037], ["Si", 0.124, 0.8796, 0.3917], ["Si", 0.3852, 0.6198, 0.3925], ["Si", 0.6252, 0.3695, 0.4002], ["Si", 0.8785, 0.1243, 0.3971], ["Si", 0.6228, 0.8828, 0.3964], ["Si", 0.8751, 0.6221, 0.3998], ["Si", 0.0026, 0.2499, 0.3535], ["Si", 0.2539, 0.0082, 0.3532], ["Si", 0.9982, 0.7457, 0.3528], ["Si", 0.2482, 0.4984, 0.3529], ["Si", 0.4984, 0.2469, 0.3557], ["Si", 0.7504, 0.0043, 0.3529], ["Si", 0.5056, 0.7522, 0.3516], ["Si", 0.7473, 0.4983, 0.3548], ["Si", 0.125, 0.125, 0.3081], ["Si", 0.375, 0.375, 0.3081], ["Si", 0.125, 0.625, 0.3081], ["Si", 0.375, 0.875, 0.3081], ["Si", 0.625, 0.125, 0.3081], ["Si", 0.875, 0.375, 0.3081], ["Si", 0.625, 0.625, 0.3081], ["Si", 0.875, 0.875, 0.3081], ["Si", 0.0, 0.0, 0.2641], ["Si", 0.25, 0.25, 0.2641], ["Si", 0.0, 0.5, 0.2641], ["Si", 0.25, 0.75, 0.2641], ["Si", 0.5, 0.0, 0.2641], ["Si", 0.75, 0.25, 0.2641], ["Si", 0.5, 0.5, 0.2641], ["Si", 0.75, 0.75, 0.2641], ["Si", 0.125, 0.375, 0.2201], ["Si", 0.375, 0.125, 0.2201], ["Si", 0.125, 0.875, 0.2201], ["Si", 0.375, 0.625, 0.2201], ["Si", 0.625, 0.375, 0.2201], ["Si", 0.875, 0.125, 0.2201], ["Si", 0.625, 0.875, 0.2201], ["Si", 0.875, 0.625, 0.2201], ["Si", 0.0, 0.25, 0.176], ["Si", 0.25, 0.0, 0.176], ["Si", 0.0, 0.75, 0.176], ["Si", 0.25, 0.5, 0.176], ["Si", 0.5, 0.25, 0.176], ["Si", 0.75, 0.0, 0.176], ["Si", 0.5, 0.75, 0.176], ["Si", 0.75, 0.5, 0.176], ["Si", 0.125, 0.125, 0.132], ["Si", 0.375, 0.375, 0.132], ["Si", 0.125, 0.625, 0.132], ["Si", 0.375, 0.875, 0.132], ["Si", 0.625, 0.125, 0.132], ["Si", 0.875, 0.375, 0.132], ["Si", 0.625, 0.625, 0.132], ["Si", 0.875, 0.875, 0.132], ["Si", 0.001, 0.9986, 0.0866], ["Si", 0.2528, 0.2476, 0.0872], ["Si", 0.9968, 0.505, 0.0889], ["Si", 0.2449, 0.7517, 0.0865], ["Si", 0.4993, 0.0008, 0.0888], ["Si", 0.745, 0.2554, 0.088], ["Si", 0.5007, 0.4984, 0.0866], ["Si", 0.7554, 0.7434, 0.0875], ["Si", 0.1212, 0.3779, 0.0475], ["Si", 0.3836, 0.1289, 0.042], ["Si", 0.1249, 0.8794, 0.0383], ["Si", 0.3674, 0.6187, 0.044], ["Si", 0.6213, 0.3746, 0.0393], ["Si", 0.8671, 0.1235, 0.0464], ["Si", 0.6234, 0.8665, 0.0478], ["Si", 0.8851, 0.6297, 0.0392], ["Si", 0.9839, 0.262, 0.0064], ["Si", 0.2849, 0.9789, 0.9988], ["Si", 0.0244, 0.7396, 0.9905], ["Si", 0.2194, 0.5167, 0.9998], ["Si", 0.5326, 0.2192, 0.9903], ["Si", 0.725, 0.0087, 0.0051], ["Si", 0.4787, 0.7643, 0.0046], ["Si", 0.7797, 0.4787, 0.9986], ["Ti", 0.862, 0.9555, 0.9086], ["Ti", 0.794, 0.1429, 0.5421], ["O", 0.2246, 0.8263, 0.9007], ["O", 0.6582, 0.1083, 0.6759], ["O", 0.31, 0.1872, 0.779], ["O", 0.2414, 0.0424, 0.9525], ["Ti", 0.9236, 0.241, 0.7712], ["Ti", 0.3083, 0.196, 0.6197], ["O", 0.3064, 0.3385, 0.5952], ["In", 0.2264, 0.2532, 0.9443], ["Ti", 0.6171, 0.6079, 0.9212], ["N", 0.3113, 0.9918, 0.8481], ["Ti", 0.8898, 0.4299, 0.542], ["In", 0.2998, 0.3987, 0.5321], ["N", 0.0186, 0.7336, 0.5362], ["O", 0.7453, 0.2297, 0.7477], ["N", 0.2555, 0.5844, 0.5536], ["O", 0.8845, 0.879, 0.4515], ["O", 0.7854, 0.42, 0.5903], ["Ti", 0.23, 0.2673, 0.8263], ["O", 0.9952, 0.1888, 0.7223], ["O", 0.8231, 0.5961, 0.7331], ["Ti", 0.193, 0.9882, 0.8949], ["Ti", 0.9571, 0.9092, 0.6641], ["Ti", 0.9035, 0.4287, 0.635], ["O", 0.7551, 0.7489, 0.5704], ["O", 0.8788, 0.5618, 0.84], ["O", 0.7034, 0.7559, 0.4829], ["Ti", 0.1996, 0.5857, 0.919], ["N", 0.7252, 0.1845, 0.4917], ["Ti", 0.9927, 0.1602, 0.8624], ["Ti", 0.3667, 0.7082, 0.7701], ["N", 0.473, 0.8439, 0.7994], ["Ti", 0.1275, 0.6275, 0.5129], ["O", 0.8807, 0.9924, 0.5477], ["O", 0.5508, 0.4701, 0.685], ["O", 0.499, 0.8183, 0.8846], ["O", 0.0507, 0.2104, 0.9638], ["O", 0.964, 0.792, 0.7082], ["Ti", 0.3467, 0.8198, 0.8563], ["O", 0.9699, 0.2813, 0.6398], ["Ti", 0.4129, 0.6302, 0.5878], ["N", 0.7033, 0.7294, 0.7966], ["O", 0.8998, 0.0633, 0.6508], ["N", 0.0657, 0.2396, 0.8111], ["N", 0.3722, 0.3916, 0.4645], ["Ti", 0.6388, 0.4732, 0.6366], ["In", 0.7956, 0.3187, 0.9207], ["O", 0.3273, 0.9052, 0.6549], ["O", 0.7996, 0.9584, 0.9633], ["Ti", 0.0733, 0.155, 0.6698], ["O", 0.1828, 0.4304, 0.8275], ["In", 0.8967, 0.6257, 0.9066], ["O", 0.4215, 0.2292, 0.9496], ["O", 0.9488, 0.3306, 0.8792], ["O", 0.384, 0.8697, 0.9862], ["Ti", 0.562, 0.0928, 0.6221], ["O", 0.2847, 0.6556, 0.6359], ["O", 0.5905, 0.9281, 0.6045], ["Ti", 0.1926, 0.9314, 0.616], ["O", 0.4972, 0.7376, 0.7215], ["O", 0.8696, 0.1346, 0.8162], ["O", 0.5049, 0.7155, 0.6349], ["O", 0.5054, 0.7287, 0.5499], ["O", 0.8706, 0.3635, 0.4555], ["Ti", 0.6453, 0.3782, 0.7248], ["O", 0.7297, 0.6127, 0.6449], ["O", 0.4082, 0.5591, 0.7934], ["O", 0.6023, 0.0838, 0.9906], ["O", 0.3975, 0.3414, 0.8577], ["Ti", 0.6363, 0.7885, 0.8532], ["O", 0.8775, 0.3602, 0.9869], ["N", 0.229, 0.2141, 0.6801], ["O", 0.5814, 0.604, 0.8586], ["In", 0.1131, 0.8729, 0.759], ["O", 0.9179, 0.4086, 0.7832], ["Ti", 0.6483, 0.6431, 0.5197], ["O", 0.5449, 0.5592, 0.4835], ["O", 0.6577, 0.4617, 0.7754], ["O", 0.5154, 0.9953, 0.4951], ["Ti", 0.3687, 0.7581, 0.6751], ["O", 0.0039, 0.4836, 0.581], ["Ti", 0.785, 0.1909, 0.6499], ["Ti", 0.8625, 0.6725, 0.6854], ["In", 0.1091, 0.6418, 0.6056], ["In", 0.4466, 0.9234, 0.5507], ["O", 0.4376, 0.0379, 0.7323], ["Ti", 0.6025, 0.8196, 0.759], ["Ti", 0.4095, 0.0312, 0.7963], ["O", 0.7369, 0.9349, 0.865], ["O", 0.7866, 0.8278, 0.657], ["Ti", 0.3695, 0.1874, 0.7159], ["N", 0.019, 0.9929, 0.883], ["O", 0.4473, 0.1819, 0.6579], ["O", 0.8372, 0.129, 0.9011], ["O", 0.2724, 0.8707, 0.5698], ["N", 0.208, 0.2518, 0.5013], ["N", 0.7563, 0.3675, 0.6699], ["N", 0.1392, 0.6387, 0.9764], ["Ti", 0.432, 0.5165, 0.8497], ["O", 0.5173, 0.2683, 0.7319], ["O", 0.5498, 0.6897, 0.966], ["Ti", 0.9119, 0.8327, 0.5639], ["O", 0.1052, 0.9816, 0.6794], ["O", 0.0645, 0.5493, 0.8878], ["O", 0.7349, 0.7287, 0.8985], ["O", 0.6889, 0.9561, 0.7428], ["O", 0.1795, 0.1899, 0.881], ["O", 0.9258, 0.255, 0.5424], ["Ti", 0.0125, 0.431, 0.835], ["Ti", 0.6645, 0.7785, 0.6199], ["N", 0.0309, 0.8338, 0.6147], ["N", 0.7604, 0.5155, 0.943], ["Ti", 0.7759, 0.5727, 0.7905], ["O", 0.3665, 0.8618, 0.4516], ["O", 0.6541, 0.2911, 0.8709], ["O", 0.7749, 0.5352, 0.5187], ["O", 0.958, 0.7786, 0.9439], ["O", 0.0609, 0.03, 0.4827], ["N", 0.6997, 0.1731, 0.5975], ["O", 0.1951, 0.6888, 0.465], ["O", 0.4246, 0.0974, 0.5839], ["O", 0.2629, 0.7372, 0.7228], ["O", 0.6301, 0.2766, 0.9517], ["O", 0.3314, 0.6189, 0.8785], ["In", 0.0944, 0.1386, 0.5367], ["O", 0.9801, 0.5741, 0.6579], ["Ti", 0.6219, 0.1094, 0.7429], ["N", 0.25, 0.4465, 0.9498], ["Ti", 0.5129, 0.3131, 0.9043], ["O", 0.5214, 0.5053, 0.5888], ["O", 0.2518, 0.7542, 0.8093], ["N", 0.5582, 0.0997, 0.8025], ["In", 0.7, 0.1184, 0.8456], ["N", 0.1566, 0.0985, 0.6022], ["O", 0.5088, 0.472, 0.9163], ["O", 0.0232, 0.4969, 0.4922]]}, "definitions": "The barrier for holes is the channel's valence edge less the insulator's, and that for electrons is the insulator's conduction edge less the channel's. By our own rule, the glass's valence edge passes over one filled level for every 20 anions, which in oxides usually puts it 0.2 to 0.7 eV under the highest, and with nitrogen can put it further. Its conduction edge passes over up to as many empty levels that are spread over fewer than ten atoms.", "notes_on_the_results": {"why_null": "Most of this design's stacks have no gap, so charge can cross their interfaces and pin the line-up. The mean barriers are left null, as are those of each stack with no gap."}, "run_times": ["r²SCAN and HSE06 on the channel's crystal in our DFT code (8 atoms): 26 s on 16 vCPUs (Intel Xeon).", "melt, quench and vibrations of the glass with PET-MAD, 6 runs (109 atoms): 823 to 2,716 s each on 4 vCPUs (AMD EPYC, Intel Xeon).", "r²SCAN relaxation of the glass in our DFT code, 6 runs (109 atoms): 201 to 490 s each on 16 vCPUs (AMD EPYC, Intel Xeon).", "levels of the glass in our DFT code, once with HSE06 and twice with dielectric-dependent PBE0, 6 runs (109 atoms): 264 to 1,374 s each on 16 vCPUs (AMD EPYC, Intel Xeon).", "melt and quench of the insulator on the channel with PET-MAD, 10 runs (225 atoms): 664 to 1,146 s each on 16 vCPUs (AMD EPYC, Intel Xeon).", "r²SCAN relaxation of the stack in our DFT code, 10 runs (225 atoms): 151 to 604 s each on 16 vCPUs (AMD EPYC, Intel Xeon)."]}